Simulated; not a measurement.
{"material": "amorphous Si oxynitride with 95% N", "nominal_atomic_percent": {"N": 54.68, "O": 2.88, "Si": 42.45}, "how_its_cells_were_made": "The learned potential PET-MAD-S 1.6 cooled 6 melts of about 99 atoms (starting temperature 3500 to 4100 K) at 77 to 90 K/ps, with its pressure corrected to DFT's, to 45% of their starting temperature, and then to 300 K in a few ps. VASP, in r²SCAN+rVV10 without spin, then relaxed each glass's atoms and volume at 0 K. Springs kept the hot anions from pairing. So fast a quench leaves more disorder than a real glass has, and the composition may really crystallise or unmix.", "cell": "Number 1 of 6. One cell's values scatter about the glass's.", "atoms_in_the_cell": {"N": 54, "O": 3, "Si": 42}, "structure": {"method": "A learned potential's quench, last relaxed in r²SCAN+rVV10 by our DFT code.", "cubic_cell_side_angstrom": 10.262, "positions_angstrom": {"N": [[6.36, 8.12, 8.57], [5.44, 1.31, 2.05], [1.09, 9.72, 8.67], [7.02, 4.1, 0.14], [6.45, 1.45, 9.62], [8.54, 9.08, 9.97], [9.09, 7.92, 7.61], [7.28, 6.64, 0.43], [3.25, 7.86, 4.82], [3.86, 0.31, 9.72], [5.73, 9.38, 6.14], [3.16, 9.32, 7.16], [0.83, 4.89, 3.38], [5.35, 2.92, 4.3], [2.51, 4.83, 8.41], [1.71, 2.37, 8.35], [8.23, 1.08, 1.3], [2.88, 2.64, 5.64], [5.08, 4.17, 6.91], [5.05, 1.21, 7.27], [3.99, 6.56, 6.79], [3.77, 9.32, 2.31], [9.51, 1.38, 9.3], [6.08, 6.78, 4.85], [5.03, 4.19, 1.82], [4.1, 0.47, 4.55], [0.43, 6.61, 1.09], [4.18, 3.03, 9.63], [0.39, 9.91, 1.3], [0.39, 8.9, 5.91], [7.47, 2.98, 2.96], [6.04, 9.3, 0.85], [0.09, 2.27, 2.44], [8.07, 8.56, 5.05], [7.85, 3.11, 7.9], [2.8, 2.93, 2.94], [1.53, 3.96, 0.64], [9.45, 0.15, 3.88], [8.59, 8.37, 2.21], [9.96, 5.02, 8.97], [1.65, 0.38, 3.93], [6.42, 9.41, 3.53], [7.8, 0.16, 7.68], [7.44, 4.32, 5.39], [0.48, 1.36, 6.46], [1.41, 7.09, 7.42], [4.97, 5.65, 9.38], [7.44, 1.46, 5.44], [3.87, 5.02, 4.49], [7.33, 5.54, 8.02], [1.24, 7.95, 3.01], [9.16, 4.28, 1.24], [9.22, 6.27, 5.08], [0.75, 4.39, 6.35]], "O": [[2.95, 5.82, 2.19], [7.55, 5.67, 2.91], [3.25, 8.28, 9.97]], "Si": [[1.0, 5.43, 7.82], [6.84, 4.25, 7.01], [7.82, 8.84, 8.38], [4.33, 3.64, 5.46], [5.77, 2.86, 2.65], [2.49, 3.46, 9.47], [8.22, 4.43, 8.97], [0.34, 0.61, 2.73], [8.75, 2.67, 1.89], [9.25, 7.82, 5.88], [2.9, 1.68, 4.2], [9.34, 0.2, 0.28], [6.44, 6.58, 9.09], [1.43, 6.33, 2.49], [0.27, 0.17, 5.23], [4.85, 1.52, 8.97], [7.09, 2.8, 4.64], [7.52, 5.8, 4.52], [2.81, 7.75, 6.54], [4.32, 10.25, 6.28], [4.12, 5.31, 7.93], [0.01, 8.22, 1.75], [6.41, 8.45, 4.96], [1.3, 3.44, 2.3], [1.51, 2.78, 6.64], [5.27, 4.23, 0.07], [0.43, 8.5, 7.64], [0.56, 1.09, 8.23], [3.71, 4.53, 2.86], [2.6, 8.9, 3.53], [4.28, 9.27, 0.61], [5.03, 0.0, 3.13], [0.15, 5.09, 4.92], [6.63, 0.55, 6.53], [6.56, 0.72, 0.88], [2.84, 9.49, 8.87], [8.15, 9.37, 3.55], [7.48, 8.29, 0.83], [7.66, 5.23, 1.34], [4.39, 6.5, 5.12], [0.16, 5.04, 0.36], [7.89, 1.57, 8.62]]}}, "density": {"method": "The volume that VASP's r²SCAN+rVV10 gave after the learned potential's quench.", "known_error": "It was 4% from the measured density (root mean square) in 45 oxide glasses and dense films.", "g_per_cm3": 3.05}, "thermal_conductivity": {"method": "Calculated by the harmonic theory of Allen and Feldman, in r²SCAN+rVV10 without spin, by our plane-wave PAW DFT code. That relaxed the cell's atoms again at its volume, to 0.003 eV/Å, and found its force constants by perturbation theory, at 500 eV and Γ. They were interpolated to 4×4×4 wavevectors, with the long-ranged forces of the Born charges. A mode's diffusivity sums its couplings to the others by the heat flux, and we gave that sum's delta function a Gaussian's standard deviation of 1.9 meV, which is four spacings of the lower half of the modes. The modes have Bose–Einstein statistics, and the structure is frozen at every temperature. Anharmonicity, the long free paths of sound waves, any electrons' heat and a film's interfaces are left out.", "known_error": "It usually reads low, and it failed its check on films. For about 55 bulk oxide glasses at room temperature, it gave a median 0.8 of the measured value, and 0.65 to 1.1 for eight in ten. About a quarter of those were measured as diffusivities, which we multiplied by our own heat capacities. For 19 oxide and nitride films the median was 0.8 too, but that range was 0.5 to 1.6, and it predicted the changes between one laboratory's films no better than assuming none. In–Zn and In–Ga–Zn oxides read 0.45 to 0.75, and no oxide of Hf or Zr could be checked. Other temperatures are nearly unchecked, and the cold values can be much lower still, as Si₃N₄'s was at 100 K.", "cautions": ["Some of these results are doubtful; see the notes after them."], "at_300_k_w_per_m_k": 1.48, "along_x_y_and_z_at_300_k_w_per_m_k": [1.41, 1.48, 1.57], "by_temperature_w_per_m_k": {"100 K": 0.531, "150 K": 0.869, "200 K": 1.13, "250 K": 1.33, "300 K": 1.48, "400 K": 1.69, "500 K": 1.81, "600 K": 1.88}, "notes_on_the_results": {"cautions": ["In this cell, halving or doubling the Gaussian changes the value at 300 K by 10%.", "In this cell, halving or doubling the Gaussian changes the value at 100 K by 25%."]}}, "dielectric_response": {"method": "Perturbation theory in r²SCAN+rVV10 by our DFT code, on a shifted 2×2×2 mesh, with the ions' part from the harmonic modes at Γ. One soft mode can dominate that part in a cell.", "known_error": "These weren't themselves checked against measurements. In 356 oxide cells both constants were a median 2% above those of a method in VASP, whose static constant erred by about 25% against measured oxides. That one was 1.6 to 1.8 times too high for five of nine films with much La or Zr, and only 0.4 to 0.6 of the four highest measured constants, those of Nb₂O₅, SrTa₂O₆, LaLuO₃ and a bismuth borate.", "electronic_dielectric_constant": 4.1, "static_dielectric_constant": 8.24, "mean_born_charges_e": {"N": -2.46, "O": -1.98, "Si": 3.3}}, "run_times": ["r²SCAN+rVV10 relaxation, perturbation theory with a field and Allen–Feldman sums in our DFT code (99 atoms): 303 s on 16 vCPUs (AMD EPYC)."]}